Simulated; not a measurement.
{"formula": "Ba2La2MnW2O12", "space_group": "R-3m", "property": "infrared spectrum", "method": {"name": "r²SCAN+U (U = 1.7 eV on Mn and 3 eV on W), from the harmonic vibrations at Γ and the Born charges, with those charges from Berry phases, and with the electronic permittivity in HSE06", "program": "dft", "known_error": "In our tests of r²SCAN on 200 measured infrared and Raman lines of 41 crystals, half of the frequencies were within 1.6% and nine in ten within 7%, soft ones worst, but no intensity was compared with a measurement; none of those tests was on a magnet."}, "notes": ["By symmetry, the optical modes are 7A1g + 9Eg, seen in Raman spectra alone; 7A2u + 9Eu, seen in infrared spectra alone; and 2A1u + 2A2g, seen in neither.", "Only a few kinds of bond are examined in naming a mode's motion, so it may also stretch others.", "The magnetic order has less symmetry than the atoms, and the modes are averaged over its domains, so any splitting that it causes is left out.", "The lines are at their harmonic, transverse frequencies, and a negative one is imaginary. Stability away from Γ wasn't calculated. Intensities are areas, averaged over directions and for a mole of the formula as it's written. A relative one has the largest as 100, and is null where symmetry forbids the line. Brackets give the direction of the field that is absorbed. Only the main shares of the kinetic energy are given.", "The values leave out spin–orbit coupling.", "The remaining notes are on the crystal's structure and ground state.", "In our tests on oxides of divalent Mn or Ni, the gap in r²SCAN with a U was mostly too narrow, by up to 1.8 eV.", "r²SCAN+U can choose the wrong magnetic order, or give one to a crystal that really has none."], "caution": "Some of these results are doubtful; see the notes after them.", "values": {"infrared_active_lines": 16, "strongest_line_cm-1": null, "as_calculated_for_the_unstable_structure": {"strongest_line_cm-1": 247, "its_intensity_km_per_mol": 4277, "total_intensity_km_per_mol": 18743, "highest_polar_longitudinal_frequency_cm-1": 851, "lines": [{"frequency_cm-1": -198, "symmetry": "A2g", "relative_intensity": null, "raman_active": false, "kinetic_energy": "O 100%", "motion": "turns WO₆ groups"}, {"frequency_cm-1": -125, "symmetry": "Eg", "relative_intensity": null, "raman_active": true, "kinetic_energy": "O 87%", "motion": "turns WO₆ groups"}, {"frequency_cm-1": -68, "symmetry": "A1u", "relative_intensity": null, "raman_active": false, "kinetic_energy": "O 100%", "motion": "turns WO₆ groups"}, {"frequency_cm-1": -40, "symmetry": "Eu (⊥ c)", "relative_intensity": 54, "raman_active": false, "kinetic_energy": "La 55%, O 37%"}, {"frequency_cm-1": 63, "symmetry": "Eg", "relative_intensity": null, "raman_active": true, "kinetic_energy": "La 80%"}, {"frequency_cm-1": 83, "symmetry": "Eu (⊥ c)", "relative_intensity": 6, "raman_active": false, "kinetic_energy": "Ba 44%, O 37%"}, {"frequency_cm-1": 91, "symmetry": "A1g", "relative_intensity": null, "raman_active": true, "kinetic_energy": "Ba 43%, La 40%, W 17%"}, {"frequency_cm-1": 98, "symmetry": "A2u (∥ c)", "relative_intensity": 16, "raman_active": false, "kinetic_energy": "Ba 65%, W 18%, O 15%"}, {"frequency_cm-1": 99, "symmetry": "A1g", "relative_intensity": null, "raman_active": true, "kinetic_energy": "Ba 53%, La 45%"}, {"frequency_cm-1": 99, "symmetry": "Eg", "relative_intensity": null, "raman_active": true, "kinetic_energy": "Ba 47%, W 28%, O 22%"}, {"frequency_cm-1": 127, "symmetry": "Eu (⊥ c)", "relative_intensity": 15, "raman_active": false, "kinetic_energy": "O 57%, Ba 31%"}, {"frequency_cm-1": 129, "symmetry": "Eg", "relative_intensity": null, "raman_active": true, "kinetic_energy": "Ba 51%, W 28%, O 21%"}, {"frequency_cm-1": 133, "symmetry": "A2u (∥ c)", "relative_intensity": 1, "raman_active": false, "kinetic_energy": "La 69%"}, {"frequency_cm-1": 160, "symmetry": "A1g", "relative_intensity": null, "raman_active": true, "kinetic_energy": "W 66%, O 16%", "motion": "shifts WO₆ groups"}, {"frequency_cm-1": 178, "symmetry": "A2g", "relative_intensity": null, "raman_active": false, "kinetic_energy": "O 100%", "motion": "bends WO₆ groups"}, {"frequency_cm-1": 196, "symmetry": "A1u", "relative_intensity": null, "raman_active": false, "kinetic_energy": "O 100%", "motion": "bends WO₆ groups"}, {"frequency_cm-1": 221, "symmetry": "A2u (∥ c)", "relative_intensity": 7, "raman_active": false, "kinetic_energy": "Mn 76%"}, {"frequency_cm-1": 223, "symmetry": "Eu (⊥ c)", "relative_intensity": 0, "raman_active": false, "kinetic_energy": "O 94%", "motion": "bends WO₆ groups"}, {"frequency_cm-1": 238, "symmetry": "Eg", "relative_intensity": null, "raman_active": true, "kinetic_energy": "O 95%", "motion": "bends WO₆ groups"}, {"frequency_cm-1": 247, "symmetry": "Eu (⊥ c)", "relative_intensity": 100, "raman_active": false, "kinetic_energy": "O 47%, Mn 36%"}, {"frequency_cm-1": 267, "symmetry": "Eu (⊥ c)", "relative_intensity": 17, "raman_active": false, "kinetic_energy": "Mn 53%, W 26%, O 21%"}, {"frequency_cm-1": 284, "symmetry": "A2u (∥ c)", "relative_intensity": 41, "raman_active": false, "kinetic_energy": "O 61%, W 36%", "motion": "bends WO₆ groups"}, {"frequency_cm-1": 299, "symmetry": "Eg", "relative_intensity": null, "raman_active": true, "kinetic_energy": "O 75%, W 20%", "motion": "bends WO₆ groups"}, {"frequency_cm-1": 402, "symmetry": "Eu (⊥ c)", "relative_intensity": 0, "raman_active": false, "kinetic_energy": "O 99%", "motion": "bends WO₆ groups"}, {"frequency_cm-1": 406, "symmetry": "A1g", "relative_intensity": null, "raman_active": true, "kinetic_energy": "O 94%", "motion": "bends WO₆ groups"}, {"frequency_cm-1": 420, "symmetry": "Eg", "relative_intensity": null, "raman_active": true, "kinetic_energy": "O 99%", "motion": "bends WO₆ groups"}, {"frequency_cm-1": 440, "symmetry": "A1g", "relative_intensity": null, "raman_active": true, "kinetic_energy": "O 95%", "motion": "bends WO₆ groups"}, {"frequency_cm-1": 457, "symmetry": "A2u (∥ c)", "relative_intensity": 3, "raman_active": false, "kinetic_energy": "O 97%", "motion": "bends WO₆ groups"}, {"frequency_cm-1": 541, "symmetry": "Eg", "relative_intensity": null, "raman_active": true, "kinetic_energy": "O 100%", "motion": "stretches W–O antisymmetrically"}, {"frequency_cm-1": 612, "symmetry": "Eu (⊥ c)", "relative_intensity": 50, "raman_active": false, "kinetic_energy": "O 98%", "motion": "stretches W–O antisymmetrically"}, {"frequency_cm-1": 629, "symmetry": "A2u (∥ c)", "relative_intensity": 46, "raman_active": false, "kinetic_energy": "O 95%", "motion": "stretches W–O antisymmetrically"}, {"frequency_cm-1": 673, "symmetry": "Eg", "relative_intensity": null, "raman_active": true, "kinetic_energy": "O 94%", "motion": "stretches W–O antisymmetrically"}, {"frequency_cm-1": 681, "symmetry": "Eu (⊥ c)", "relative_intensity": 76, "raman_active": false, "kinetic_energy": "O 93%", "motion": "stretches W–O antisymmetrically"}, {"frequency_cm-1": 730, "symmetry": "A1g", "relative_intensity": null, "raman_active": true, "kinetic_energy": "O 95%", "motion": "stretches W–O antisymmetrically"}, {"frequency_cm-1": 838, "symmetry": "A2u (∥ c)", "relative_intensity": 6, "raman_active": false, "kinetic_energy": "O 99%", "motion": "stretches W–O symmetrically"}, {"frequency_cm-1": 845, "symmetry": "A1g", "relative_intensity": null, "raman_active": true, "kinetic_energy": "O 99%", "motion": "stretches W–O symmetrically"}]}}, "structure": {"cell": {"a": 5.719, "c": 27.394}, "sites": [["Ba", "6c", 0, 0, 0.1336], ["La", "6c", 0, 0, 0.2942], ["Mn", "3a", 0, 0, 0], ["W", "6c", 0, 0, 0.4202], ["O", "18h", 0.1517, 0.8483, 0.6277], ["O", "18h", 0.1655, 0.8345, 0.4513]], "relaxed_in": "r²SCAN+U (U = 1.7 eV on Mn and 3 eV on W)", "starting_structure": "a calculated one from the Materials Project"}, "ground_state": {"method": "r²SCAN+U", "program": "dft", "energy_above_hull_meV_per_atom": 41, "magnetic_order": "antiferromagnetic"}, "notes_on_the_results": {"notes": ["The field's k-mesh was a little too coarse. So HSE06's response is corrected by half of the change that PBEsol+U shows from that mesh to a converged one, since HSE06's electronic permittivity changed by about that share in our tests. Uncorrected, the mean electronic permittivity is 4.50. In our tests HSE06's electronic permittivity was 5% below the measured one in MnO, and 7 to 25% below PBEsol+U's in four oxides.", "No line or strength counts as a value, since the structure is unstable.", "The Born charges, as means over directions and each element's atoms, are 3.17 for Ba, 4.12 for La, 2.60 for Mn, 6.57 for W and −2.53 for O. A line's dipole needn't follow from the mean Born charges, since their principal values run from 1.66 to 3.07 for Mn and from −3.96 to −1.71 for O.", "An imaginary frequency means that in r²SCAN+U the crystal would distort along that vibration. Moving the atoms along the vibration at 198i cm⁻¹ would lower the space group to R-3."]}, "run_times": {"this_property": ["r²SCAN+U finite-difference Γ-point phonons with their ground state (38 atoms, 36 k-points, spin-polarised): 72 min on 16 vCPUs (AMD EPYC).", "r²SCAN+U single point with Berry-phase polarisation, 35 runs (38 atoms, 75 k-points, spin-polarised): 3.6 to 10 min each on 16 vCPUs (AMD EPYC), summing to 4.1 h.", "HSE06 single point (38 atoms, 9 k-points, spin-polarised): 61 s on 16 vCPUs (AMD EPYC).", "HSE06 DFPT permittivity and Born charges with their ground state (38 atoms, 9 k-points, spin-polarised): 56 min on 32 vCPUs (Intel Xeon).", "PBEsol+U single point (38 atoms, 16 k-points, spin-polarised): 37 s on 4 vCPUs (AMD EPYC).", "PBEsol+U single point (38 atoms, 80 k-points, spin-polarised): 22 s on 16 vCPUs (AMD EPYC).", "PBEsol+U single point with band energies, 2 runs (38 atoms, 80 k-points, spin-polarised): 43 s (bands at 35 k-points) and 57 s (bands at 63 k-points) on 16 vCPUs (AMD EPYC).", "PBEsol+U DFPT permittivity and Born charges with their ground state (38 atoms, 9 k-points, spin-polarised): 2.9 min on 16 vCPUs (AMD EPYC).", "PBEsol+U DFPT permittivity and Born charges with their ground state (38 atoms, 36 k-points, 48-point k-mesh for the field's response in a reduced basis, spin-polarised): 10 min on 32 vCPUs (AMD EPYC).", "Together these used 122 vCPU-hours."]}}